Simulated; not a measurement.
{"formula": "Rb2HgSnTe4", "space_group": "I-42m", "property": "effective masses", "method": {"name": "r²SCAN+rVV10 without spin–orbit coupling or phonons, as the bare bands' conductivity masses, averaged over each edge's carriers at 300 K", "program": "The DFT code and BoltzTraP2 26.3.1", "known_error": "In our tests against HSE06 with spin–orbit coupling, r²SCAN's mean masses were 8% off for the electrons of 12 semiconductors and 13% off for the holes of nine, which were mostly too light."}, "notes": ["A carrier's mass is the harmonic mean over directions.", "The distance to the next band is the least at one k-point, among the states within 0.1 eV of the edge.", "Spin–orbit coupling on its heavy atoms can change the masses markedly.", "Coordinates of k are in the reciprocal axes of the conventional cell.", "The remaining notes are on the crystal's structure and ground state.", "Without spin–orbit coupling, a narrow gap in r²SCAN+rVV10 of a compound of Sb, Te, Hg or Tl can be too wide as well as too narrow.", "With spin–orbit coupling a gap in r²SCAN+rVV10 is usually too narrow, so it needn't be nearer the real one than the gap without."], "caution": "Some of these results are doubtful; see the notes after them.", "structure": {"cell": {"a": 8.789, "c": 7.418}, "sites": [["Rb", "4c", 0, 0.5, 0], ["Hg", "2a", 0, 0, 0], ["Sn", "2b", 0, 0, 0.5], ["Te", "8i", 0.1726, 0.1726, 0.2615]], "relaxed_in": "r²SCAN+rVV10", "starting_structure": "a measured one from the Crystallography Open Database"}, "values": {"electron_mass_mₑ": 0.29, "electron_masses_by_direction_mₑ": {"in the ab plane": 0.3, "along c": 0.28}, "electron_density_of_states_mass_mₑ": 0.28, "effective_density_of_conduction_states_at_300_K_per_cm3": 3.8e+18, "conduction_bottom_at": "zone-boundary point k = (1, 0, 0)", "distance_to_the_next_conduction_band_eV": 2.07, "hole_mass_mₑ": 0.96, "hole_masses_by_direction_mₑ": {"in the ab plane": 0.91, "along c": 1.1}, "hole_density_of_states_mass_mₑ": 2.6, "effective_density_of_valence_states_at_300_K_per_cm3": 1.1e+20, "valence_top_at": "near k = (0.17, 0.17, 0)", "distance_to_the_next_valence_band_eV": 0.0}, "ground_state": {"method": "r²SCAN+rVV10", "program": "dft", "energy_above_hull_meV_per_atom": 0, "magnetic_order": "none"}, "notes_on_the_results": {"notes": ["With spin–orbit coupling the valence top is at Γ, so the holes' masses may differ from these."]}, "run_times": {"this_property": ["r²SCAN+rVV10 single point with band energies, 2 runs (8 atoms, 32 k-points): 13 s (bands at 1 k-point) and 19 s (bands at 27 k-points) on 4 vCPUs (AMD EPYC).", "r²SCAN+rVV10 single point with band energies, 5 runs (8 atoms, 32 k-points): from 18 s (bands at 160 k-points) to 29 s (bands at 250 k-points) on 16 vCPUs (AMD EPYC), summing to 1.8 min.", "BoltzTraP2, band interpolation and Boltzmann transport (8 atoms, 4 bands, 579 irreducible k-points): 16 s on 4 vCPUs (AMD EPYC).", "Together these used 31 vCPU-minutes."]}}